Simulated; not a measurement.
{"formula": "Sc2TiRu2", "space_group": "Cmmm", "property": "relaxed structure and formation energy", "method": {"name": "r²SCAN", "program": "dft", "known_error": "On alloys and other crystals with few anions or none in our tests, it missed measured formation enthalpies by 0.05 eV per atom and volumes by 1.5% on average. Its competing phases and elements may have used any of our builds. Put on one zero, their energies agreed within 0.13 meV per atom in nine of ten, but about one magnetic run in fifty ended in another state."}, "notes": ["A learned potential took the relaxation's first steps, and DFT finished it. No distortion of lower symmetry was looked for, except any that an order of spins or orbitals brings, so the crystal may be unstable against one.", "The hull is built from a list of measured and predicted phases of these elements, in the same method. Most of those were relaxed by a learned potential and then loosely by DFT, which in a few left the potential's cell as it was.", "In our tests the cohesive energies of 22 transition metals missed by 0.4 eV per atom on average, and a compound carries its elements' errors in proportion.", "The states at the Fermi level are averaged over about 0.1 eV.", "The formation energy is relative to hcp Sc (ferromagnetic in r²SCAN, unlike the real metal; the moments lower that metal by about 40 meV per Sc atom), ω-Ti (lower in r²SCAN than its usual form) and hcp Ru.", "Our list of phases has no other structure of this formula, so none was compared."], "caution": "Some of these results are doubtful; see the notes after them.", "values": {"formation_energy_eV_per_atom": -0.551, "energy_above_hull_meV_per_atom": 88, "cohesive_energy_eV_per_atom": 5.62, "band_gap_eV": 0.0, "states_at_fermi_level_per_eV_per_atom": 0.45, "unenhanced_sommerfeld_coefficient_mJ_per_K2_per_mol_of_atoms": 1.07, "density_g_per_cm3": 6.16, "volume_Å3_per_atom": 18.32, "magnetic_order": "none", "dimensions_of_bonding": 3, "is_polar": false, "nearest_neighbours_Å": {"Ti–Ru": 2.67, "Sc–Ru": 2.73}, "neighbours": {"Sc": "4 Ru at 2.73 Å, 6 Sc (2 at 3.09, 2 at 3.11 and 2 at 3.61 Å) and 1 Ti at 3.14 Å", "Ti": "8 Ru at 2.67 Å, 4 Ti (2 at 3.09 and 2 at 3.11 Å) and 2 Sc at 3.14 Å", "Ru": "4 Ti at 2.67 Å, 4 Sc at 2.73 Å and 5 Ru (1 at 3.04, 2 at 3.09 and 2 at 3.11 Å)"}, "lowest_mixture_of_other_formulas": [{"formula": "Sc2Ru", "space_group": "I4/mmm", "share_of_atoms": 0.6, "formation_energy_eV_per_atom": -0.506, "structure_is_from": "OQMD"}, {"formula": "TiRu", "space_group": "Pm-3m", "share_of_atoms": 0.4, "formation_energy_eV_per_atom": -0.839, "structure_is_from": "the Materials Project"}], "energy_above_that_mixture_meV_per_atom": 88}, "structure": {"cell": {"a": 3.11, "b": 19.068, "c": 3.089}, "sites": [["Sc", "4i", 0, 0.1645, 0], ["Ti", "2a", 0, 0, 0], ["Ru", "4j", 0, 0.4204, 0.5]], "relaxed_in": "r²SCAN", "before_relaxation": {"source": "a calculated one from the Alexandria database", "space_group": "Cmmm", "cell": {"a": 3.118, "b": 19.051, "c": 3.094}, "sites": [["Sc", "4i", 0, 0.1663, 0], ["Ti", "2a", 0, 0, 0], ["Ru", "4j", 0, 0.4196, 0.5]]}}, "notes_on_the_results": {"notes": ["In a separate calculation of its elastic constants at 0 K, a strain lowered the structure's energy, so it came out mechanically unstable. These values are for it undistorted.", "No lower state came from starting with parallel or opposed spins."]}, "run_times": {"relaxation_and_ground_state": ["The learned potential PET-MAD, first guess at the structure, which DFT may not use (5 atoms): 17 s on 4 vCPUs (AMD EPYC).", "r²SCAN single point, 12 runs: from 5 s (5 atoms, 336 k-points, light settings) to 40 s (10 atoms, 240 k-points, spin-polarised, light settings) on 4 vCPUs, summing to 3.9 min.", "r²SCAN single point, 2 runs (10 atoms, spin-polarised, light settings): 12 s (168 k-points) and 15 s (240 k-points) on 16 vCPUs (Intel Xeon).", "r²SCAN relaxation (5 atoms, 384 k-points, 6 steps): 17 s on 4 vCPUs (AMD EPYC).", "r²SCAN single point with band energies (5 atoms, 448 k-points, bands at 418 k-points): 24 s on 4 vCPUs (Intel Xeon).", "Together these used 27 vCPU-minutes."]}}